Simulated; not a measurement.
{"formula": "YPd4CuSn2", "space_group": "R-3m", "property": "optical response and colour of a metal", "method": {"name": "r²SCAN", "program": "dft", "known_error": "In our tests on 21 metals, its reflectance near 633 nm missed the measured one by 4 percentage points in the median, but by 19 to 28 in copper, TiN and AuAl₂, and in an earlier test by 38 in VN."}, "notes": ["The spectrum is that of independent particles, without local fields or spin–orbit coupling. The free electrons' damping isn't calculated, but taken as 0.1 eV. The transitions between bands are smeared by 0.1 eV, and their lifetimes, which would smooth peaks and dips, are left out.", "A reflectance is a flat surface's at normal incidence, and the colour is that of its mirror reflection in daylight. They and ε are means over polarisations. The film is free-standing and has that mean ε, and the sunlight is AM1.5G. The sphere is far smaller than the wavelength, and a value for a range is a mean over photon energy. The dip is the lowest clear local minimum from 390 to 750 nm, and its place is only rough.", "The lowest plasmon is taken as the first energy at which ε₁ rises through zero with an ε₂ under 2, or under 5 if that zero is sharp. The strongest peak of energy loss can lie far higher. Over 8 eV ε₁ often grazes zero, so the plasmon can be many eV wide, and another zero could have counted. Its energy hasn't been tested against measurement."], "structure": {"cell": {"a": 4.564, "c": 23.416}, "sites": [["Y", "3a", 0, 0, 0], ["Pd", "6c", 0, 0, 0.1291], ["Pd", "6c", 0, 0, 0.392], ["Cu", "3b", 0, 0, 0.5], ["Sn", "6c", 0, 0, 0.246]], "relaxed_in": "r²SCAN", "starting_structure": "a calculated one from the Alexandria database"}, "values": {"unscreened_plasma_energy_of_free_electrons_eV": 5.24, "least_unscreened_plasma_energy_over_polarisations_eV": 3.75, "polarisation_of_plasmon_and_onset": "across c", "lowest_plasmon_eV": 12.8, "interband_onset_eV": null, "reflectance_percent": {"450 nm": 42, "550 nm": 43, "633 nm": 56, "650 nm": 59}, "permittivity_at_633_nm": {"ε1": -5.4, "ε2": 9.5}, "dip_in_reflectance": {"wavelength_nm": 400, "reflectance_percent": 38}, "interband_ε2": {"0.5 eV": 66, "0.75 eV": 35, "1 eV": 24, "1.25 eV": 21, "1.5 eV": 16, "2 eV": 8.9, "3 eV": 8.6, "5 eV": 6.8}, "plasmonic_quality_−ε1/ε2_at_633_nm": 0.58, "colour_CIELAB": {"L*": 73, "a*": 8, "b*": 5, "C*": 10}, "sunlight_absorbed_by_an_opaque_piece_percent": 38, "daylight_through_a_10_nm_film_percent": 42, "width_of_hyperbolic_range_eV": 0.0, "absorption_of_a_small_sphere_in_water_um2_per_um3": {"400 to 700 nm": 24, "700 to 1350 nm": 5.5}, "mean_interband_ε2_from_800_to_2500_nm": 29}, "ground_state": {"method": "r²SCAN", "program": "dft", "energy_above_hull_meV_per_atom": 59, "magnetic_order": "none"}, "notes_on_the_results": {"notes": ["The free electrons' plasma energy is 5.24 eV (5.8 across c and 3.8 along c). The plasmon is given for light polarised across c, where the crystal conducts best. That polarisation's ε₁ first rises through zero at 2.29 eV, but with an ε₂ of 6.8 that is too damped to count as a plasmon. The lowest zero that is sharp, or has little loss, is the plasmon at 12.80 eV.", "For light polarised across c, the ε₂ of the transitions between bands is already over 1 at 0.3 eV, the lowest energy that is looked at, so no onset is given. A clear window, in which it stays under 1 just above the plasmon, is looked for only where the plasmon lies under 5 eV.", "At 633 nm, depending on the polarisation, it reflects 54% across c and 61% along c, a contrast of 7 points.", "Between 0.5 and 5 eV, a small sphere of it in water absorbs with its most prominent peak at 2.09 eV, where its cross-section for each volume is 27 μm² per μm³ and ε is −2.5 + 6.8i for the polarisation that absorbs most. By 5 eV that cross-section has risen further, to 67. The sphere's plasmon needs ε₁ near −3.5 and a small ε₂.", "From 2.29 eV to 3.66 eV, ε₁ is negative for one polarisation and positive for another, and that is the widest of several such stretches. But to count as hyperbolic it has to be larger in size than ε₂ in both, and no such range is 0.05 eV wide. Within that stretch it comes nearest at 3.00 eV, where ε is 2.9 + 9.0i across c and −2.7 + 8.1i along c."]}, "run_times": {"this_property": ["r²SCAN single point with independent-particle optics (8 atoms, 500 k-points, 134 bands, k·p interpolation between the k-points): 84 s on 4 vCPUs (AMD EPYC)."]}}